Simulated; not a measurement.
{"formula": "AgCrTiS4", "space_group": "P2", "property": "refractive index and optical absorption", "method": {"name": "r²SCAN by independent particles, moved to HSE06's gap, without excitons, local fields, phonons or spin–orbit coupling", "program": "dft", "known_error": "We have no test on magnets, and in our tests on 54 other crystals with direct gaps over 1.2 eV, it missed the refractive index measured below the gap by 3% on average."}, "notes": ["In a magnet one shift for all transitions is crude, and those within an ion's own shell, which colour many such crystals, are missing.", "HSE06 can open a false gap in a magnetic chalcogenide, pnictide or intermetallic compound of V, Cr, Fe, Co or Ni that is really a metal, or make a real gap far too wide: in one of our tests three times the measured one.", "The onsets share the error of HSE06's gap. In our tests on 44 magnetic insulators of 3d metals, HSE06 missed the measured gap, mostly an edge of absorption, by 0.7 eV on average, and was usually too wide.", "The remaining notes are on the crystal's structure and ground state.", "r²SCAN can choose the wrong magnetic order, or give one to a crystal that really has none."], "caution": "The crystal's structure or ground state is in some doubt; see the notes after the results.", "structure": {"cell": {"a": 5.994, "b": 6.936, "c": 6.457, "beta": 93.1}, "sites": [["Ag", "1a", 0, 0, 0], ["Ag", "1a", 0, 0.4867, 0], ["Cr", "1b", 0, 0.4827, 0.5], ["Cr", "1d", 0.5, 0.2267, 0.5], ["Ti", "1b", 0, 0.9888, 0.5], ["Ti", "1d", 0.5, 0.7178, 0.5], ["S", "2e", 0.1786, 0.7289, 0.7163], ["S", "2e", 0.1825, 0.2332, 0.7127], ["S", "2e", 0.321, 0.4753, 0.2893], ["S", "2e", 0.3246, 0.9783, 0.2885]], "relaxed_in": "r²SCAN", "starting_structure": "a calculated one from the Alexandria database"}, "values": {"refractive_index_at_long_wavelengths": 3.33, "electronic_permittivity": 11.1, "refractive_index_at_589_nm": 3.93, "refractive_index_at_589_nm_by_polarisation": {"nearly perpendicular to the bc plane": 3.49, "at 10° from c": 3.89, "along b": 4.37}, "birefringence_at_long_wavelengths": 0.376, "birefringence_at_589_nm": 0.881, "abbe_number": null, "onset_of_direct_absorption_at_1_per_μm_eV": 1.36, "onset_above_band_gap_eV": 0.18, "onset_of_direct_absorption_at_10_per_μm_eV": 1.69, "direct_absorption_at_589_nm_per_μm": 29, "efficiency_of_an_ideal_solar_cell_0.5_μm_thick_by_direct_absorption_percent": 28.7}, "ground_state": {"method": "r²SCAN", "program": "dft", "energy_above_hull_meV_per_atom": 17, "magnetic_order": "antiferromagnetic"}, "notes_on_the_results": {"notes": ["Every transition is moved up by 0.57 eV, which makes the least direct gap 1.19 eV, as in HSE06. The band gap in HSE06 is 1.17 eV, and without phonons nothing is absorbed between the two.", "The transition across r²SCAN's least direct gap is weak: its Kane energy 2|p|²/m is 0.17 eV, as a mean over polarisations. The first transition at that point whose mean Kane energy is 1 eV or more lies 1.58 eV higher.", "Some polarisation reaches 1 per μm at 1.24 eV, and at 1.43 eV all of them do, a spread of 0.19 eV. The first polarisation lies at 39° from a and the last along b, 90° apart.", "Up to 8 eV, the mean ε₂, smoothed by 0.1 eV, has peaks of 11 at 2.2 eV, 9.9 at 3.4 eV and 9.8 at 4.4 eV.", "Light of 589 nm lies above the direct gap, so the index there is the real part of a complex one, which we haven't tested and which can change fast with the wavelength. The mean index doesn't rise from 656 nm to 486, where it is 3.94 and 3.15, so it has no Abbe number.", "Sunlight (AM1.5G) offers 41.3 mA/cm² above the band gap of 1.17 eV, of which a film 500 nm thick on a mirror, with no reflection at its front, absorbs 35.7. With only the radiative loss of a perfect absorber with that gap, a film's efficiency would be 28.7%.", "The remaining notes are on the crystal's structure and ground state.", "Another structure of this formula, one from the Materials Project in space group I2_12_12_1, lies 13 meV per atom below the crystal.", "Without a U, the gap in r²SCAN of a compound with moments on an open d shell can be several times too narrow."]}, "run_times": {"this_property": ["HSE06 single point with band energies (28 atoms, 16 k-points, bands at 3 k-points, spin-polarised): 73 s on 32 vCPUs (AMD EPYC).", "r²SCAN single point with independent-particle optics (28 atoms, 80 k-points, 20-point k-mesh for the optics, 282 bands, k·p interpolation between the k-points, spin-polarised): 1.9 min on 16 vCPUs (AMD EPYC).", "r²SCAN single point with independent-particle optics (28 atoms, 80 k-points, 1 k-point for the optics, 79 empty bands, spin-polarised): 72 s on 16 vCPUs (AMD EPYC).", "Together these used 89 vCPU-minutes."]}}